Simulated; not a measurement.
{"formula": "CsBr", "space_group": "Pm-3m", "property": "relaxed structure and ground state", "method": {"name": "r²SCANh", "program": "dft", "in_general": "The crystal is relaxed with density functional theory in a plane-wave PAW code, using r²SCANh, a hybrid of r²SCAN with a tenth of exact exchange, with spin. DFT starts from a learned potential's guess (PET-MAD or PET-OMat) where that lies near the starting structure, and from the starting structure too where the guess goes far. A few collinear magnetic orders are tried wherever a moment survives, and the relaxation keeps the starting symmetry unless such an order lowers it. All this is at 0 K, for perfectly ordered crystals, without zero-point energy, spin–orbit coupling, a Hubbard U or long-range dispersion forces. Here r²SCAN relaxes each crystal first and searches its magnetic orders. r²SCANh then relaxes it again on a coarser k-mesh, and its energy is corrected to the usual mesh by the change that r²SCAN shows between the two. That leaves an error of about 2 meV per atom in an insulator, and up to 20 in a metal. Where both functionals give a crystal no moments and a gap of over 0.15 eV, and r²SCAN shows that the coarser mesh displaces its structure, that is corrected in the same way."}, "structure": {"cell": {"a": 4.319}, "sites": [["Cs", "1a", 0, 0, 0], ["Br", "1b", 0.5, 0.5, 0.5]], "relaxed_in": "r²SCANh", "starting_structure": "a measured one from the Crystallography Open Database", "before_relaxation": {"space_group": "Pm-3m", "cell": {"a": 4.286}, "sites": [["Cs", "1a", 0, 0, 0], ["Br", "1b", 0.5, 0.5, 0.5]]}}, "values": {"volume_Å3_per_atom": 40.27, "density_g_per_cm3": 4.39, "formation_energy_eV_per_atom": -2.054, "band_gap_eV": 5.82, "least_direct_gap_eV": 5.82, "magnetic_order": "none"}, "measured": ["Measured at an unlisted temperature: a = 4.286 Å (Wyckoff, Crystal Structures, volume 1, 1963; COD 9008788). That cell is probably in the old kX units, and so may be 0.2% too short. The relaxed volume is 2.3% larger."], "notes_on_the_results": {"notes": ["Relaxed CsBr: space group Pm-3m, 2 atoms in the primitive cell, 40.27 Å³ per atom, 4.39 g/cm³", "Neighbours: Cs has 8 Br at 3.74 Å [CsBr₈ cube]. Br has 8 Cs at 3.74 Å.", "Formation energy: −2.054 eV per atom, from bcc Cs (space group Im-3m) and solid Br₂ (space group Cmce).", "Magnetism: no moments.", "r²SCAN had relaxed the crystal to 40.42 Å³ per atom.", "Band gap (r²SCANh): 5.82 eV, direct, at Γ. The valence bands are as high at M, to within 0.01 eV. On this structure r²SCAN's gap is 5.21 eV, and direct."]}, "run_times": {"this_calculation": ["The learned potential PET-MAD, first guess at the structure, which DFT may not use (2 atoms): 14 s on 4 vCPUs (Intel Xeon).", "r²SCAN single point, 3 runs (2 atoms): from 1 s (500 k-points) to 2 s (108 k-points, spin-polarised) on 4 vCPUs (Intel Xeon), summing to 4 s.", "r²SCAN relaxation, 2 runs (2 atoms): 3 s (108 k-points, 4 steps) and 3 s (500 k-points, 3 steps) on 4 vCPUs (Intel Xeon).", "r²SCANh relaxation (2 atoms, 54 k-points, 4 steps): 8 s on 16 vCPUs (Intel Xeon).", "r²SCAN single point with band energies, 2 runs (2 atoms, 108 k-points): 1 s (bands at 12 k-points) and 2 s (bands at 48 k-points) on 4 vCPUs (Intel Xeon).", "r²SCANh single point with band energies (2 atoms, 54 k-points, bands at 1 k-point): 4 s on 16 vCPUs (Intel Xeon).", "Together these used 5.0 vCPU-minutes."]}}